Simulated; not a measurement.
{"title": "Diffusion of Os through RuAl, by Al vacancies", "series": ["Guests in RuAl, on the Al site", "Os in intermetallic compounds, on a host atom's site"], "method": "Plane-wave PAW DFT in our DFT code, in a neutral periodic cell of the ideal crystal, of fixed size, at 0 K, with no zero-point energy or spin–orbit coupling. The learned potentials PET-MAD-S 1.6 and PET-OMat-S 1.0 proposed starting structures, and give none of the values. r²SCAN relaxed them with quicker settings: a 2×2×2 k-mesh, a smearing of 0.2 eV, coarser grids, larger cores for a host's late metals, and plane waves that fade out around 390 eV. r²SCAN's energies are single points at those structures, on a 5×5×5 mesh (interpolated from a coarser one) with that cutoff at 570 eV and a search for lower electronic and magnetic states, and are extrapolated from a smearing of 0.1 eV to none. PBEsol, RPBE and optB86b-vdW gave single points on the coarse mesh, with spin only where r²SCAN has moments and with those structures stretched to each one's own lattice, and take r²SCAN's correction for the mesh.", "search": "As the barrier was high, each potential led a search of its own. In the one that is kept, the potential found 13 forms and tried 52 paths between them. Over both, r²SCAN made 35 relaxations, screened the saddles that could matter by single points, and made 17 climbing-image elastic bands, from bent starts. No saddle's vibrations were calculated. The search allows one vacancy, within 5.4 Å of the guest, and at most one host atom on a wrong site, so it leaves out clusters of vacancies. This is diffusion through the perfect lattice, while in a real film grain boundaries are often much faster.", "definitions": "The migration barrier is the highest saddle of the lowest path found on which the guest can travel without end, over the defect's lowest form. The pair has to travel as a whole, so the vacancy must also get round the guest, or leave it and come back. A binding energy is positive where the two attract. The activation energies are the highest saddle over the lone guest on its site, with and without the cost of making the vacancy, and hold at low temperature while few guests are paired. But where a vacancy costs less than the binding energy, most guests on these sites are paired in equilibrium, so the one with equilibrium vacancies counts from the pair, and equals the migration barrier. Clusters aren't allowed for. A guest that prefers another sort of site has to pay that difference too. A removed host atom goes to a reservoir at either of two limits. Each is where the host meets that pure element (hexagonal close-packed Ru; face-centred cubic Al) or, if that comes first, where the other element's vacancies cost nothing. Each method has its own limits, which are named as in r²SCAN. These are outer bounds, which ignore antisites, the host's other compounds and any that the guest would form. A relaxation volume is by how much the defect would swell a free crystal, and directions are on the conventional cell's three axes.", "known_errors": "Against measurements, the main method's activation energies with equilibrium vacancies, taken at a pure element's chemical potential or midway between the two and not at these records' narrower limits, were 51% off on average (2.25 eV, and at worst 101% too high, for Mo in MoSi₂) for 10 cases in TiC, ZrC, NbC, NiAl, MoSi₂, TiSi₂, CoSi₂ and TiN, and 9 were too high. That misses our mark for the values. The other functionals erred alike. The cell's size and the search's limits explain a part. The rest, which wasn't tested, is probably that real samples are off stoichiometry, and diffuse by clusters of defects or along boundaries. So diffusion in a real film may be many decades faster. The barrier wasn't checked apart from the other terms. In tests, a final mesh 1.6 times as dense moved 9 barriers by 0.01 eV on average (0.4% of their size, and 0.03 eV at most), and 21 vacancies' formation energies by 0.03 eV on average (1.4% of their size, and 0.13 eV at most). Cells of twice the size moved 14 barriers by 0.09 eV on average (3.0% of their size, and 0.39 eV at most), and 12 vacancies' formation energies by 0.07 eV on average (2.3% of their size, and 0.29 eV at most). VASP in our DFT code's place moved 7 barriers by 0.01 eV on average (0.3% of their size, and 0.02 eV at most), and 4 vacancies' formation energies by 0.01 eV on average (0.3% of their size, and 0.02 eV at most). The search can miss a lower path or form. Of 53 routes that a test searched again, twice as hard and with other potentials, 4 ended with a saddle or a resting form over 0.1 eV lower, and 2 with one that much higher, by up to 23% of the barrier. Binding energies are less sure in proportion. The denser mesh moved 7 of them by 0.03 eV on average (9% of their size, and 0.06 eV at most), and the larger cells moved 10 by 0.04 eV (10%, and 0.14 eV at most).", "doubts": ["Some of these results are doubtful; see the notes after them."], "host": {"name": "RuAl", "structure": "CsCl type", "space_group": "Pm-3m (221)", "r²SCAN lattice constants, Å": [2.983, 2.983, 2.983], "r²SCAN bulk modulus, GPa": 220, "supercell": "108 sites, at least 12.66 Å from their images", "formation energy, eV per atom": {"r²SCAN": -0.71, "PBEsol": -0.63, "RPBE": -0.63, "optB86b-vdW": -0.63}, "r²SCAN mean Bader charges, e": {"Ru": -2.12, "Al": 2.12}, "r²SCAN chemical potentials, in eV from the pure elements'": {"Ru-rich": {"Ru": 0.0, "Al": -1.42}, "Al-rich": {"Ru": -1.42, "Al": 0.0}}}, "values": {"migration barrier, eV": {"r²SCAN": 4.37, "PBEsol": 4.55, "RPBE": 4.09, "optB86b-vdW": 4.27}, "vacancy's formation energy, eV": {"against pure Al": {"r²SCAN": 3.77, "PBEsol": 3.8, "RPBE": 3.54, "optB86b-vdW": 3.7}, "Ru-rich": {"r²SCAN": 2.35, "PBEsol": 2.54, "RPBE": 2.27, "optB86b-vdW": 2.45}, "Al-rich": {"r²SCAN": 3.77, "PBEsol": 3.8, "RPBE": 3.54, "optB86b-vdW": 3.7}}, "activation energy with equilibrium vacancies, eV": {"Ru-rich": {"r²SCAN": 6.08, "PBEsol": 6.34, "RPBE": 5.68, "optB86b-vdW": 5.97}, "Al-rich": {"r²SCAN": 7.51, "PBEsol": 7.6, "RPBE": 6.95, "optB86b-vdW": 7.23}}, "the lone vacancy": "It rebuilds itself, which gains 0.94 eV in r²SCAN with the quicker settings. Empty or shared site: Ru. An atom of Ru stands on a site of Al.", "binding energy of the lowest pair, eV": {"r²SCAN": 0.64, "PBEsol": 0.75, "RPBE": 0.68, "optB86b-vdW": 0.74}, "activation energy at a fixed concentration of vacancies, eV": {"r²SCAN": 3.74, "PBEsol": 3.8, "RPBE": 3.41, "optB86b-vdW": 3.53}, "the path's highest hop that moves the guest": {"in which": "the guest moves 2.29 Å", "its top over the lowest pair, eV": {"r²SCAN": 2.34, "PBEsol": 2.55, "RPBE": 2.28, "optB86b-vdW": 2.4}}, "directions": "That barrier is for travel in all three dimensions.", "agreement": "r²SCAN, PBEsol, RPBE and optB86b-vdW put the migration barrier from 4.09 to 4.55 eV, a spread of 11% of r²SCAN's value."}, "rates": {"about": "Each is log₁₀ of a rate in s⁻¹, as ν exp(−E/kT) with that functional's energy. ν is 6.8 THz, the frequency in a sine-shaped well of the limiting hop's r²SCAN height, length and mass. That leaves out the entropy and the number of equivalent hops, which can add two or more decades, and an error of 0.1 eV is 0.75 decades at 400 °C.", "one pair's passages over the highest saddle": {"100 °C": {"r²SCAN": -46.2, "PBEsol": -48.6, "RPBE": -42.3, "optB86b-vdW": -44.8}, "400 °C": {"r²SCAN": -19.9, "PBEsol": -21.2, "RPBE": -17.8, "optB86b-vdW": -19.1}, "800 °C": {"r²SCAN": -7.7, "PBEsol": -8.5, "RPBE": -6.4, "optB86b-vdW": -7.2}}}, "the lowest form, in r²SCAN": {"form": "The guest is on a site of Al, 0.24 Å from its centre. Empty or shared site: Ru (2.4 Å from the guest). An atom of Ru (2.6 Å from the guest) stands on a site of Al.", "guest's nearest atoms' distances, Å": {"Ru": [2.52, 2.54, 2.54, 2.6, 2.63, 2.67, 2.67, 2.69], "Al": [2.89, 2.89, 3.14, 3.14, 3.18]}, "guest's Bader charge, e": -0.27, "guest's Bader volume, Å³": 17.3, "guest's moment, μB": 0.02, "relaxation volume, Å³": -0.9, "atoms around the guest (x y z from it, Å)": "Ru 1.36 1.62 -1.37; Ru -1.66 -1.30 -1.42; Ru 1.41 -1.30 1.66; Ru -1.59 -1.31 1.59; Ru 0.00 -2.63 0.00; Ru 1.37 1.64 1.60; Ru -1.60 1.64 -1.38; Ru -1.54 1.59 1.54; Al 2.88 0.17 0.11; Al -0.11 0.17 -2.89; Al -0.11 0.19 3.13; Al -3.13 0.19 0.11; Al -0.11 3.17 0.10"}, "the highest saddle, in r²SCAN": {"on a hop in which": "an atom of Al moves 3.14 Å", "that atom's nearest atoms' distances, Å": {"Ru": [2.31, 2.33, 2.33], "Os": [2.36]}, "guest's nearest atoms' distances, Å": {"Al": [2.36, 2.51, 2.54, 2.61, 2.62, 2.63], "Ru": [2.62, 2.81, 2.81, 2.84, 2.98]}, "guest's Bader charge, e": -2.22, "guest's Bader volume, Å³": 23.6, "guest's moment, μB": 0.14, "relaxation volume, Å³": 4.0, "atoms around the guest (x y z from it, Å)": "Al -1.69 1.65 0.03; Al 1.39 -1.43 -1.52; Al 1.37 -1.40 1.62; Al 1.39 1.69 -1.42; Ru -1.67 -1.30 1.54; Al -1.69 -1.41 -1.42; Al 1.36 1.65 1.52; Ru -0.25 0.24 -2.79; Ru 2.80 0.12 0.06; Ru -0.15 -2.84 0.06; Ru -0.20 0.23 2.97; Ru -0.03 3.28 0.05; Ru -3.34 0.01 0.01"}, "path": {"about": "Energies here are r²SCAN's with the quicker settings, over form A, which is the lowest with the final ones. These hops can be repeated without end, and each round advances the guest by 2.98 Å along [1 0 0] on average.", "forms": {"A": {"energy, eV": 0.0, "form": "The guest is on a site of Al, 0.24 Å from its centre. Empty or shared site: Ru (2.4 Å from the guest). An atom of Ru (2.6 Å from the guest) stands on a site of Al."}, "B": {"energy, eV": 1.23, "form": "The guest is on a site of Al, 0.16 Å from its centre. Empty site: Al (2.8 Å from the guest)."}, "C": {"energy, eV": 1.44, "form": "The guest is on a site of Al, 0.07 Å from its centre. Empty site: Al (4.1 Å from the guest)."}, "D": {"energy, eV": 0.41, "form": "The guest is on a site of Al, 0.17 Å from its centre. Empty or shared site: Ru (2.4 Å from the guest). An atom of Ru (4.0 Å from the guest) stands on a site of Al."}, "E": {"energy, eV": 1.85, "form": "The guest is on a site of Ru, 0.13 Å from its centre. Empty or shared site: Al (2.5 Å from the guest). An atom of Ru (2.6 Å from the guest) stands on a site of Al."}, "F": {"energy, eV": 1.86, "form": "The guest is on a site of Ru, 0.15 Å from its centre. Empty or shared site: Al (2.5 Å from the guest). An atom of Ru (2.6 Å from the guest) stands on a site of Al."}}, "hops": [{"from": "A", "to": "B", "in which": "an atom of Ru moves 2.31 Å", "top, eV": 2.19}, {"from": "B", "to": "C", "in which": "an atom of Al moves 3.09 Å", "top, eV": 3.84}, {"from": "C", "to": "D", "in which": "an atom of Ru moves 2.42 Å", "top, eV": 1.96}, {"from": "D", "to": "E", "in which": "the guest moves 2.29 Å", "top, eV": 2.37}, {"from": "E", "to": "F", "in which": "an atom of Al moves 3.14 Å", "top, eV": 4.42}, {"from": "F", "to": "E", "in which": "an atom of Al moves 3.14 Å", "top, eV": 4.42}, {"from": "E", "to": "D", "in which": "the guest moves 2.29 Å", "top, eV": 2.37}, {"from": "D", "to": "C", "in which": "an atom of Ru moves 2.42 Å", "top, eV": 1.96}, {"from": "C", "to": "B", "in which": "an atom of Al moves 3.09 Å", "top, eV": 3.84}, {"from": "B", "to": "A", "in which": "an atom of Ru moves 2.31 Å", "top, eV": 2.19}]}, "notes_on_the_results": {"doubts": ["A host atom's hop limits the path, and atoms can take wrong sites well under its top. Cycles with two host atoms on wrong sites weren't tried, so the barrier is an upper bound.", "The final run for the lone vacancy fell 0.07 eV into another electronic or magnetic state, and the atoms weren't relaxed again."]}, "run_times": ["r²SCAN relaxation of the perfect supercell, in our DFT code (108 atoms): 33 s on 16 vCPUs (AMD EPYC).", "r²SCAN single points at the full cutoff, on the fine mesh with a search for lower electronic states, and on the coarse mesh, in our DFT code, 2 runs (107 to 108 atoms): 1,801 to 1,901 s each on 16 vCPUs (AMD EPYC).", "single points in PBEsol, RPBE, optB86b-vdW, in our DFT code, 2 runs (107 to 108 atoms): 215 to 1,573 s each on 8 vCPUs (AMD EPYC, Intel Xeon).", "relaxations of a reference crystal or molecule in each functional, in our DFT code, 8 runs (1 to 2 atoms): 6 to 22 s each on 8 vCPUs (AMD EPYC, Intel Xeon).", "a search for forms and paths with the learned potential PET-MAD-S 1.6, which only proposes structures (107 atoms): 538 s on 8 vCPUs (AMD EPYC).", "a stretch of the search for the lowest path, which is many r²SCAN relaxations and elastic bands, in our DFT code, 2 runs (107 atoms): 463 to 504 s each on one H100.", "a search for forms and paths with the learned potential PET-OMat-S 1.0, which only proposes structures (107 atoms): 483 s on 8 vCPUs (Intel Xeon).", "r²SCAN single points at the full cutoff, on the fine mesh with a search for lower electronic states, and on the coarse mesh, in our DFT code, 5 runs (107 to 108 atoms): 33 to 118 s each on one H100.", "single points in PBEsol, RPBE, optB86b-vdW, in our DFT code, 2 runs (107 to 108 atoms): 31 to 102 s each on one H100.", "a search for single sites' forms with the learned potential PET-MAD-S 1.6, which only proposes structures, 2 runs (107 to 108 atoms): 74 to 123 s each on 4 vCPUs (AMD EPYC, Intel Xeon).", "r²SCAN relaxations of one site, in our DFT code, 2 runs (107 to 108 atoms): 65 to 203 s each on 8 vCPUs (AMD EPYC, AMD EPYC 9755)."]}